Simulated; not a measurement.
{"material": "HfO2 with Al on 12.5% of the cation sites and compensating vacancies on 3.12% of the O sites, as a (001) film at +2% biaxial strain", "wanted": "its permittivity, stiffness and piezoelectric constants", "series": ["HfO2 with 2n Al on cation sites and n anion vacancies, in a cell of 32 formula units, as a (001) film at +2% strain: the number n changes", "Fluorite oxides with 4 Al on cation sites and 2 anion vacancies, in a cell of 32 formula units, as a (001) film at +2% strain: the host changes", "HfO2 with 4 Al on cation sites and 2 anion vacancies, in a cell of 32 formula units, as a (001) film: the strain changes", "HfO2 with 4 X on cation sites and 2 anion vacancies, in a cell of 32 formula units, as a (001) film at +2% strain: the element X changes"], "method": "Plane-wave PAW DFT in our DFT code, at 0 K, in a neutral periodic cell of 32 formula units, Hf28Al4O62, with a smooth cutoff centred at 570 eV (510 in HSE06). Structures were searched with the learned potential PET-MAD, and relaxed on the forces of r²SCAN+rVV10. The cations are in one fixed quasi-random arrangement. Vacancies and guest anions are on the lowest sites that a search of each stress-free phase found. The search for the tetragonal phase leans against forms in which Hf and Zr lose their eighth bond, so such a form can lie lower. The film is a bulk cell with no surfaces, whose plane is held at this strain from the same composition's stress-free polar phase (positive is tensile). It can stretch and shear out of that plane. The other phases are clamped to that plane, each in the lowest of the orientations that fit it best. One that wasn't found may last in an orientation that fits less well. Values in r²SCAN, PBEsol and LDA are each relaxed again in that functional, on its own lattice. Gaps are between the last filled and the first empty level on four k-points that include Γ, after a search for lower electronic states, and HSE06's are on the r²SCAN+rVV10 structures. Optical permittivities and Born charges are by perturbation theory, on k-points that our DFT code refines. The ions' harmonic response, the stiffness and the Berry phases are by finite differences on the k-point (¼, ¼, ¼).", "definitions": "Permittivities are relative and at fixed strain, stiffnesses are at fixed field, and piezoelectric constants are the proper ones. All are those of one domain, with no part from moving walls, hopping defects or a change of phase. Axes 1, 2 and 3 are x, y and z, which lie along or near each cell's a, b and c. In the polar phase a is the long axis, and c points along the polarisation as counted from the fluorite structure. The tetragonal phase has a cell like the fluorite's, and its fourfold axis is that of its largest shift, which is usually a. d33f is along the normal of the film, with the plane across it clamped. A mean is a third of the trace. Stiffnesses are the slopes of the stress in the strained state, and C13 is that of σ3. The effective polar frequency is that at which one vibration with all the Born charges' strength would give the ions' part of the permittivity. The shifts are means along axis 3, for a field or a strain along it, and linearity is tested only there. Coordinations are Hoppe's effective ones.", "known_errors": ["Mean errors of r²SCAN+rVV10 against measurements at room temperature, with marks that were set beforehand: monoclinic and polar fluorites' static permittivity, 17% on 4 values (mark 25%); bulk yttria-stabilised zirconia's static permittivity, 21% on 4 values (mark 20%) and 44% on 1 change with doping, which misses; doped tetragonal and cubic films' static permittivity, 41% on 6 values (mark 25%), which misses; yttria-stabilised zirconia's optical permittivity, 9% on 1 value (mark 10%).", "For HfO2 and its alloys alone, the sizes were off by these amounts: static permittivity −31 to +145% (8 values).", "For ZrO2 and its alloys alone, the sizes were off by these amounts: static permittivity −11 to +27% (6 values); optical permittivity +9% (1 value).", "Laboratories differ by up to about half on these permittivities. Stiffnesses, piezoelectric constants, strained films and uncompensated vacancies weren't checked against measurements.", "Against denser k-meshes, in one or two doped cells, the semilocal permittivities, stiffnesses and e33 moved by 0.2% at most, and the shears' e by under 2%, but the one k-point splits tetragonal HfO2's two equal principal values by up to 6%.", "In 16 polar cells VASP, along our DFT code's patterns of shifts, differed on average by 2.9% in the ions' part of ε33, 3.7% in e33 and 0.6% in C33.", "In 3 doped hafnias, the standard deviation between two or three quasi-random arrangements was 0 to 2% in the monoclinic phase's mean static permittivity, 1 to 5% in the polar one's, 18 to 39% in the tetragonal one's and 7 to 43% in e33.", "In 5 doped zirconias, the standard deviation between two or three quasi-random arrangements was 0 to 1% in the monoclinic phase's mean static permittivity, 1 to 10% in the polar one's, 2 to 7% in the tetragonal one's and 3 to 32% in e33."], "doubts": ["Some of these results are doubtful; see the notes after them."], "phases": {"polar orthorhombic (Pca2₁)": {"mean_static_permittivity": {"r²SCAN+rVV10": 25.0, "PBEsol": 26.3, "LDA": 23.9}, "static_permittivity_normal_to_the_film": {"r²SCAN+rVV10": 28.0, "PBEsol": 29.3, "LDA": 26.1}, "static_permittivity_11_22_33": {"r²SCAN+rVV10": [19.9, 27.0, 28.0], "PBEsol": [21.1, 28.5, 29.3], "LDA": [19.6, 26.1, 26.1]}, "mean_optical_permittivity": {"r²SCAN+rVV10": 4.47, "PBEsol": 4.85, "LDA": 4.89}, "e33_C_per_m2": {"r²SCAN+rVV10": -2.68, "PBEsol": -2.6, "LDA": -2.28}, "e31_C_per_m2": {"r²SCAN+rVV10": -3.01, "PBEsol": -2.86, "LDA": -1.81}, "e32_C_per_m2": {"r²SCAN+rVV10": -1.31, "PBEsol": -1.32, "LDA": -1.18}, "e15_C_per_m2": {"r²SCAN+rVV10": -0.23, "PBEsol": -0.22, "LDA": -0.15}, "e24_C_per_m2": {"r²SCAN+rVV10": 0.37, "PBEsol": 0.41, "LDA": 0.54}, "d33f_pm_per_V": {"r²SCAN+rVV10": -9.47, "PBEsol": -10.03, "LDA": -7.02}, "C11_C22_C33_GPa": {"r²SCAN+rVV10": [165, 349, 306], "PBEsol": [166, 333, 294], "LDA": [248, 358, 325]}, "C23_C13_C12_GPa": {"r²SCAN+rVV10": [111, 30, 68], "PBEsol": [107, 37, 67], "LDA": [122, 79, 94]}, "C44_C55_C66_GPa": {"r²SCAN+rVV10": [80, 22, 67], "PBEsol": [75, 17, 65], "LDA": [80, 40, 83]}, "gap_eV": {"r²SCAN+rVV10": 4.31, "PBEsol": 3.84, "LDA": 3.82, "HSE06": 5.46}, "lattice_constants_A": {"r²SCAN+rVV10": [5.353, 5.073, 4.977], "PBEsol": [5.348, 5.076, 4.974], "LDA": [5.286, 5.035, 4.921]}, "no_value": {"r²SCAN": "It relaxed to a structure nearer to the monoclinic phase. It ended 0.22 Å rms from the pure monoclinic phase, with 0 atoms over 0.7 Å from its sites, and 29% of the way to the Pbcn phase."}, "what_explains_them_in_r²SCAN+rVV10": {"angles_deg": [90.4, 90.1, 90.0], "volume_per_cation_site_A3": 33.78, "density_g_per_cm3": 9.367, "by_element": {"Al": {"coordination": 4.9, "bond_A": 1.894, "bader_charge_e": 2.58, "mean_born_charge_e": 3.27, "shift_against_O_pm_per_MV_per_cm": 0.58, "shift_against_O_pm_per_percent_of_strain": -0.77}, "Hf": {"coordination": 6.1, "bond_A": 2.117, "bader_charge_e": 2.73, "mean_born_charge_e": 5.1, "shift_against_O_pm_per_MV_per_cm": 1.13, "shift_against_O_pm_per_percent_of_strain": -1.86}, "O": {"coordination": 3.0, "bond_A": 2.083, "bader_charge_e": -1.4, "mean_born_charge_e": -2.52}}, "mean_stress_in_the_plane_GPa": 7.0, "anions'_mean_polar_shift_A": 0.176, "vacancies'_and_guest_anions'_sites": [{"what": "anion vacancy", "bonded_sites": ["Al", "Hf", "Hf", "Hf"], "nearest_dopant_A": 2.1, "nearest_vacancy_A": 6.1}, {"what": "anion vacancy", "bonded_sites": ["Al", "Al", "Hf", "Hf"], "nearest_dopant_A": 2.1, "nearest_vacancy_A": 6.1}], "effective_polar_frequency_per_cm": 269, "ions'_part_of_the_permittivity_33": {"linear": 23.6, "between fields of ±1 MV/cm": 23.7}, "with_the_ions_clamped": {"e33_C_per_m2": 0.41, "C33_GPa": 423}, "ions'_part_of_e33_C_per_m2": {"linear": -3.09, "between strains of ±0.5%": -3.12}}}, "tetragonal (P4₂/nmc)": {"orientation": "It has its fourfold axis in the film's plane.", "mean_static_permittivity": {"r²SCAN+rVV10": 25.5, "r²SCAN": 26.9, "PBEsol": 27.6, "LDA": 27.7}, "static_permittivity_normal_to_the_film": {"r²SCAN+rVV10": 26.6, "r²SCAN": 28.4, "PBEsol": 29.0, "LDA": 28.8}, "static_permittivity's_principal_values": {"r²SCAN+rVV10": [18.3, 25.8, 32.3], "r²SCAN": [18.8, 27.6, 34.3], "PBEsol": [19.4, 27.3, 36.2], "LDA": [18.7, 25.2, 39.1]}, "mean_optical_permittivity": {"r²SCAN+rVV10": 4.43, "r²SCAN": 4.4, "PBEsol": 4.8, "LDA": 4.83}, "gap_eV": {"r²SCAN+rVV10": 4.63, "r²SCAN": 4.65, "PBEsol": 4.13, "LDA": 4.09, "HSE06": 5.83}, "lattice_constants_A": {"r²SCAN+rVV10": [5.353, 5.073, 4.962], "r²SCAN": [5.383, 5.082, 4.975], "PBEsol": [5.348, 5.076, 4.963], "LDA": [5.286, 5.035, 4.921]}, "share_of_Hf_and_Zr_with_eight_bonds_of_those_that_vacancies_allow": {"r²SCAN+rVV10": 0.29, "r²SCAN": 0.29, "PBEsol": 0.29, "LDA": 0.33}, "what_explains_them_in_r²SCAN+rVV10": {"angles_deg": [90.5, 88.3, 90.0], "volume_per_cation_site_A3": 33.67, "density_g_per_cm3": 9.398, "by_element": {"Al": {"coordination": 4.2, "bond_A": 1.806, "bader_charge_e": 2.58, "mean_born_charge_e": 3.08, "shift_against_O_pm_per_MV_per_cm": 0.53}, "Hf": {"coordination": 6.2, "bond_A": 2.122, "bader_charge_e": 2.73, "mean_born_charge_e": 5.09, "shift_against_O_pm_per_MV_per_cm": 1.02}, "O": {"coordination": 2.9, "bond_A": 2.069, "bader_charge_e": -1.4, "mean_born_charge_e": -2.5}}, "mean_stress_in_the_plane_GPa": 4.7, "anions'_mean_tetragonal_shift_along_a_b_c_A": [0.38, 0.0, 0.03], "vacancies'_and_guest_anions'_sites": [{"what": "anion vacancy", "bonded_sites": ["Al", "Hf", "Hf", "Hf"], "nearest_dopant_A": 2.1, "nearest_vacancy_A": 5.7}, {"what": "anion vacancy", "bonded_sites": ["Al", "Al", "Hf", "Hf"], "nearest_dopant_A": 2.0, "nearest_vacancy_A": 5.7}], "effective_polar_frequency_per_cm": 263, "ions'_part_of_the_permittivity_33": {"linear": 22.2, "between fields of ±1 MV/cm": 22.2}}}, "monoclinic (P2₁/c)": {"orientation": "It has its long axis (when stress-free) in the film's plane and its twofold axis in the film's plane.", "mean_static_permittivity": {"r²SCAN+rVV10": 17.7, "r²SCAN": 18.3, "PBEsol": 18.7, "LDA": 17.8}, "static_permittivity_normal_to_the_film": {"r²SCAN+rVV10": 20.2, "r²SCAN": 20.8, "PBEsol": 21.4, "LDA": 19.6}, "static_permittivity's_principal_values": {"r²SCAN+rVV10": [14.5, 17.8, 20.8], "r²SCAN": [15.0, 18.4, 21.4], "PBEsol": [15.4, 19.1, 21.7], "LDA": [14.8, 19.0, 19.7]}, "mean_optical_permittivity": {"r²SCAN+rVV10": 4.38, "r²SCAN": 4.35, "PBEsol": 4.75, "LDA": 4.79}, "gap_eV": {"r²SCAN+rVV10": 4.23, "r²SCAN": 4.27, "PBEsol": 3.74, "LDA": 3.79, "HSE06": 5.35}, "lattice_constants_A": {"r²SCAN+rVV10": [5.353, 5.073, 5.04], "r²SCAN": [5.383, 5.082, 5.054], "PBEsol": [5.348, 5.076, 5.039], "LDA": [5.286, 5.035, 4.991]}, "what_explains_them_in_r²SCAN+rVV10": {"angles_deg": [89.6, 98.2, 90.0], "volume_per_cation_site_A3": 33.86, "density_g_per_cm3": 9.344, "by_element": {"Al": {"coordination": 4.8, "bond_A": 1.883, "bader_charge_e": 2.59, "mean_born_charge_e": 3.32, "shift_against_O_pm_per_MV_per_cm": 0.72}, "Hf": {"coordination": 6.4, "bond_A": 2.115, "bader_charge_e": 2.72, "mean_born_charge_e": 5.05, "shift_against_O_pm_per_MV_per_cm": 0.63}, "O": {"coordination": 3.2, "bond_A": 2.083, "bader_charge_e": -1.39, "mean_born_charge_e": -2.5}}, "mean_stress_in_the_plane_GPa": 1.7, "vacancies'_and_guest_anions'_sites": [{"what": "anion vacancy", "bonded_sites": ["Al", "Al", "Hf", "Hf"], "nearest_dopant_A": 2.1, "nearest_vacancy_A": 2.9}, {"what": "anion vacancy", "bonded_sites": ["Al", "Hf", "Hf"], "nearest_dopant_A": 2.1, "nearest_vacancy_A": 2.9}], "effective_polar_frequency_per_cm": 334, "ions'_part_of_the_permittivity_33": {"linear": 15.7, "between fields of ±1 MV/cm": 15.7}}}}, "changes": {"from": "HfO2 with Al on 12.5% of the cation sites and compensating vacancies on 3.12% of the O sites, as a (001) film at 0% biaxial strain", "the polar phase's static permittivity normal to the film": {"r²SCAN+rVV10": 0.3, "PBEsol": 0.5, "LDA": 0.8, "methods_agree_on_the_sign": "too close to tell"}, "the polar phase's e33, in C/m²": {"r²SCAN+rVV10": -0.21, "PBEsol": -0.26, "LDA": -0.28, "methods_agree_on_the_sign": "yes"}, "the polar phase's d33 with its plane clamped, in pm/V": {"r²SCAN+rVV10": -2.34, "PBEsol": -2.98, "LDA": -1.55, "methods_agree_on_the_sign": "yes"}, "the tetragonal phase's static permittivity normal to the film, with its fourfold axis in the film's plane": {"r²SCAN+rVV10": 1.3, "r²SCAN": -24.1, "PBEsol": 2.5, "LDA": 4.1, "methods_agree_on_the_sign": "no", "note": "In at least one method the other case's tetragonal cell is far from its pure phase."}}, "r²SCAN+rVV10_structure_of_the_polar_phase": {"cell_A": [[10.705, 0.0, 0.0], [0.0, 10.145, 0.0], [-0.026, -0.073, 9.953]], "fractional_positions": {"Al": "0.9798 0.0178 0.9690; 0.7876 0.4982 0.7376; 0.4362 0.5248 0.5057; 0.5263 0.2304 0.2306", "Hf": "0.9785 0.9919 0.5052; 0.0167 0.7622 0.7643; 0.0327 0.7514 0.2621; 0.9825 0.4927 0.9966; 0.9849 0.4995 0.5005; 0.0198 0.2608 0.7503; 0.0133 0.2413 0.2355; 0.7624 0.9825 0.7568; 0.7497 0.0096 0.2520; 0.7237 0.7338 0.9782; 0.7345 0.7492 0.5006; 0.7679 0.5007 0.2437; 0.7391 0.2537 0.0024; 0.7442 0.2545 0.5202; 0.4919 0.9889 0.9888; 0.4871 0.0036 0.5002; 0.5086 0.7351 0.7354; 0.5204 0.7533 0.2536; 0.4766 0.4800 0.0229; 0.5228 0.2726 0.7524; 0.2709 0.0012 0.7560; 0.2792 0.9952 0.2466; 0.2378 0.7578 0.0047; 0.2332 0.7737 0.5126; 0.2692 0.4938 0.7604; 0.2615 0.4864 0.2587; 0.2359 0.2509 0.0055; 0.2251 0.2522 0.4915", "O": "0.8610 0.8649 0.9011; 0.8879 0.8549 0.6306; 0.8619 0.8606 0.3540; 0.9253 0.5971 0.8259; 0.8203 0.5933 0.5801; 0.9322 0.5958 0.3265; 0.8261 0.5997 0.0768; 0.8525 0.3672 0.8748; 0.9059 0.3618 0.6252; 0.8274 0.3801 0.3887; 0.8871 0.3569 0.1267; 0.9305 0.0975 0.8196; 0.8169 0.0871 0.5853; 0.9169 0.1062 0.3410; 0.8405 0.0795 0.0810; 0.6040 0.8693 0.8688; 0.6403 0.8839 0.6231; 0.6095 0.8990 0.3718; 0.6666 0.8715 0.1242; 0.6792 0.6314 0.8093; 0.5612 0.6444 0.5618; 0.6803 0.6527 0.3293; 0.5749 0.6402 0.0838; 0.5985 0.3660 0.9174; 0.6742 0.3774 0.6630; 0.6296 0.3758 0.1715; 0.6819 0.1392 0.8430; 0.5734 0.1614 0.5841; 0.6676 0.1731 0.3383; 0.5888 0.1302 0.0962; 0.3534 0.8643 0.8788; 0.3911 0.8702 0.6278; 0.3621 0.8636 0.3779; 0.4069 0.8592 0.1248; 0.4264 0.5978 0.8510; 0.3212 0.6190 0.5991; 0.4296 0.5954 0.3340; 0.3155 0.5900 0.0900; 0.3565 0.3598 0.8886; 0.4211 0.4026 0.6456; 0.3434 0.3893 0.4132; 0.3912 0.3400 0.1516; 0.4366 0.0996 0.8262; 0.3217 0.1034 0.5770; 0.4319 0.1108 0.3261; 0.3263 0.0870 0.0688; 0.1000 0.9009 0.8999; 0.1381 0.8972 0.6432; 0.1104 0.8936 0.3912; 0.1562 0.8727 0.1490; 0.1767 0.6598 0.8332; 0.0695 0.6623 0.5830; 0.1780 0.6500 0.3435; 0.0655 0.6570 0.0806; 0.1105 0.3960 0.8764; 0.1536 0.3901 0.6260; 0.0916 0.3782 0.3734; 0.1389 0.3845 0.1270; 0.1844 0.1635 0.8234; 0.0675 0.1536 0.5749; 0.1784 0.1529 0.3147; 0.0709 0.1434 0.0633"}}, "notes_on_the_results": {"doubts": ["Of two searches for the stress-free polar phase, before any neutral vacancy was added, the less distorted cell was kept, which lay 17% of the way to another phase or variant. The other, at 26%, was 27 meV per formula unit lower in r²SCAN+rVV10.", "The polar phase's softest strain has a modulus of 16 GPa in r²SCAN+rVV10, 12 GPa in PBEsol and 34 GPa in LDA, so the constants d that involve it are uncertain.", "In every method the tetragonal cell has distorted with the cell's own period, and only 29 to 33% of the Hf and Zr that could have eight bonds keep them. That can halve its permittivity."]}, "run_times": ["one phase's search with PET-MAD, and its r²SCAN+rVV10 relaxations in our DFT code, 3 runs (94 atoms): 1,580 to 2,860 s each on 4 vCPUs (AMD EPYC).", "one phase's search with PET-MAD, and its r²SCAN+rVV10 relaxations in our DFT code, 3 runs (94 atoms): 2,446 to 3,570 s each on 8 vCPUs (AMD EPYC).", "one phase's r²SCAN+rVV10 relaxations in our DFT code as a clamped film, with starts and steps from PET-MAD, 3 runs (94 atoms): 234 to 1,231 s each on 8 vCPUs (AMD EPYC, Intel Xeon).", "r²SCAN+rVV10 relaxations and responses to fields and strains, for 3 phases, in our DFT code (94 atoms): 3,734 s on 16 vCPUs (AMD EPYC).", "the phases relaxed again in r²SCAN, in our DFT code, with steps from PET-MAD (94 atoms): 336 s on 8 vCPUs (AMD EPYC).", "r²SCAN relaxations and responses to fields and strains, for 2 phases, in our DFT code (94 atoms): 798 s on 16 vCPUs (AMD EPYC).", "the phases relaxed again in PBEsol, in our DFT code, with steps from PET-MAD (94 atoms): 465 s on 8 vCPUs (Intel Xeon).", "PBEsol relaxations and responses to fields and strains, for 3 phases, in our DFT code (94 atoms): 1,415 s on 16 vCPUs (Intel Xeon).", "the phases relaxed again in LDA, in our DFT code, with steps from PET-MAD (94 atoms): 284 s on 8 vCPUs (Intel Xeon).", "LDA relaxations and responses to fields and strains, for 3 phases, in our DFT code (94 atoms): 1,072 s on 16 vCPUs (AMD EPYC).", "HSE06 single points in our DFT code, with a search for lower electronic states (94 atoms): 29 s on one H100."]}